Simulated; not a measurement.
{"formula": "Ag2SiTe3", "space_group": "P2_1/c", "property": "refractive index and optical absorption", "method": {"name": "r²SCAN+rVV10 by independent particles, moved to HSE06's gap, without excitons, local fields, phonons or spin–orbit coupling", "program": "dft", "known_error": "In our tests on 54 crystals with direct gaps over 1.2 eV, it missed the refractive index measured below the gap by 3% on average, while Abbe numbers were about a quarter too high, and absorption near the edge was often only half the measured."}, "notes": ["If p, d or f levels of Te form a band edge, spin–orbit coupling mixes them, which can brighten a weak or forbidden transition, though not one that parity forbids, and can shrink the spread between polarisations.", "The onsets share the error of HSE06's gap. In our tests on 80 compounds of Cu or Ag, HSE06 missed the measured gap by 0.35 eV on average, and was usually too narrow.", "Coordinates of k are in the reciprocal axes of the conventional cell.", "The remaining notes are on the crystal's structure and ground state.", "r²SCAN+rVV10 puts Cu's and Ag's filled d levels too high, so such a compound's gap is typically 0.6 to 1.1 eV too narrow, and can close."], "structure": {"cell": {"a": 7.189, "b": 7.322, "c": 14.756, "beta": 117.59}, "sites": [["Ag", "4e", 0.0135, 0.1513, 0.3485], ["Ag", "4e", 0.2556, 0.5444, 0.763], ["Si", "4e", 0.3373, 0.6533, 0.5019], ["Te", "4e", 0.0153, 0.7381, 0.8479], ["Te", "4e", 0.3362, 0.1955, 0.0232], ["Te", "4e", 0.3885, 0.6933, 0.1614]], "relaxed_in": "r²SCAN+rVV10", "starting_structure": "a guess, made by putting other elements into another crystal's structure, and relaxing or resizing it with learned potentials"}, "values": {"refractive_index_at_long_wavelengths": 3.12, "electronic_permittivity": 9.74, "refractive_index_at_589_nm": 3.78, "refractive_index_at_589_nm_by_polarisation": {"at 41° from c": 3.6, "at 13° from a": 3.87, "along b": 3.87}, "birefringence_at_long_wavelengths": 0.076, "birefringence_at_589_nm": 0.27, "abbe_number": null, "onset_of_direct_absorption_at_1_per_μm_eV": 1.4, "onset_above_band_gap_eV": 0.22, "onset_of_direct_absorption_at_10_per_μm_eV": 2.07, "direct_absorption_at_589_nm_per_μm": 10, "efficiency_of_an_ideal_solar_cell_0.5_μm_thick_by_direct_absorption_percent": 26.7}, "ground_state": {"method": "r²SCAN+rVV10", "program": "dft", "energy_above_hull_meV_per_atom": 15, "magnetic_order": "none"}, "notes_on_the_results": {"notes": ["Every transition is moved up by 0.42 eV, which makes the least direct gap 1.35 eV, as in HSE06. The band gap in HSE06 is 1.18 eV, and without phonons nothing is absorbed between the two.", "The transition across r²SCAN+rVV10's least direct gap, at a point near k = (0.39, 0.35, −0.32), is weak: its Kane energy 2|p|²/m is 0.06 eV, as a mean over polarisations. The first transition at that point whose mean Kane energy is 1 eV or more lies 1.01 eV higher.", "Some polarisation reaches 1 per μm at 1.37 eV, and at 1.52 eV all of them do, a spread of 0.15 eV. The first polarisation lies perpendicular to the bc plane and the last along b, 90° apart.", "Up to 8 eV, the mean ε₂, smoothed by 0.1 eV, has a peak of 12 at 4.4 eV.", "Light of 589 nm lies above the direct gap, so the index there is the real part of a complex one, which we haven't tested and which can change fast with the wavelength. The mean index doesn't rise from 656 nm to 486, where it is 3.62 and 3.56, so it has no Abbe number.", "Sunlight (AM1.5G) offers 40.9 mA/cm² above the band gap of 1.18 eV, of which a film 500 nm thick on a mirror, with no reflection at its front, absorbs 32.9 by direct transitions. With only the radiative loss of a perfect absorber with that gap, a film's efficiency would be 26.7%.", "Spin–orbit coupling, which is left out, narrows the band gap by 0.16 eV, but hardly changes the least direct one."]}, "run_times": {"this_property": ["HSE06 single point with band energies (24 atoms, 18 k-points, bands at 9 k-points): 60 s on 32 vCPUs (AMD EPYC).", "HSE06 single point (24 atoms, 18 k-points): 39 s on 32 vCPUs (AMD EPYC).", "r²SCAN+rVV10 single point with independent-particle optics (24 atoms, 48 k-points, 24-point k-mesh for the optics, 302 bands, k·p interpolation between the k-points): 61 s on 16 vCPUs (AMD EPYC).", "r²SCAN+rVV10 single point with independent-particle optics (24 atoms, 48 k-points, 1 k-point for the optics, 38 empty bands): 40 s on 16 vCPUs (AMD EPYC).", "Together these used 80 vCPU-minutes."]}}